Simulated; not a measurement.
{"film": "amorphous In–Ga oxide (In:Ga = 1:5)", "defect": "a proton", "series": "Protons in whole cells of amorphous In–Ga–Zn oxides, from film to film", "method": "Plane-wave PAW DFT in our DFT code, at the one k-point (¼, ¼, ¼) and at the film's own fixed lattice. r²SCAN found the structures, with the middle of a smooth cutoff at 330 eV in the searches and then at 540 eV. HSE06, DD-PBE0 and HISS are single points at those structures, at 510 eV. DD-PBE0 has 1/ε∞ = 0.298 of exact exchange, by the film's calculated ε∞, and HISS is a double range-separated hybrid. An even number of electrons was relaxed without spin, and then tested for a lower magnetic state in r²SCAN, but not in the hybrids. \"HSE06, relaxed\" has each structure converged again in HSE06. The search alone was at the k-point (½, ½, ½). A site is named by the metals about its O in the perfect film. The proton was relaxed from three starts on every O, and from more on the lower ones, with no anneal of the film. The hydride was relaxed in holes throughout the cell, and again about the lowest. A minimum or a hop wasn't kept if its atoms that move over 0.5 Å are 20 or more, and form a chain across the cell, and so join their own images. A glass can relax for good when it's disturbed. So at low or limiting minima the defect was undone and the film relaxed, and any gain of over 0.05 eV was added back there, and at each minimum that is nearer to that film than to the first. That test can miss a gain, so a low site may still owe some of its depth to one. It can also find a gain that a form hadn't taken, which puts that form too high. At −1, H was also searched throughout the cell as a hydroxyl beside two electrons that metals trap, mostly by drawing two metals together as the O between them made way. That search was at (¼, ¼, ¼), and passed over any form whose undoing left the glass itself lower. Each such form has its own correction for images. It had no hops, so how fast it arises is unknown. Hops between those minima were then tried in rounds, the likeliest to carry the flow first, by nudged elastic bands or from guessed saddles, and each saddle was converged and relaxed down both sides. It gets the lesser of their gains, and lies no lower than either. A converged elastic band also joins its own ends, at its top, and a low one that failed to was run longer, with twice the images. A band can step over a narrow saddle or a gain, or pass through a minimum or a hop that spans the cell, and so may join its ends too low. The search paired only minima whose O lie within 3.5 Å in the perfect film, and tried at most two hops between two O. But the film can shift two O together, so a last stage also allowed pairs whose O lie further apart, and any hop that was guessed to be low. It tried those that were likely to lower the way across, in up to six rounds. The long-range barrier is the top of the lowest way that was found from a site to its own periodic image, over the cell's lowest site, without the zero-point energy. The diffusivity D is that of one defect in equilibrium on the whole periodic network, as the mean of three axes. The search aims at the lowest way in any direction, so D is often that of one channel, which repeats from cell to cell. Rates are from harmonic transition-state theory with quantum modes and no thermal expansion, times Skodje and Truhlar's tunnelling factor for a parabolic barrier. A prefactor is one saddle's rate divided by exp(−barrier/kT), so it includes the zero-point energy, which the barrier leaves out. Every method's rate has r²SCAN's prefactor, in which any other mode within 15 cm⁻¹ of zero counts as 15. The modes are the whole cell's, at the search's settings. A site's share of the time includes its vibrations' free energy, and a rate from the lowest site counts only for that site's share. Only the sites and saddles that matter most were converged at 540 eV, and have their own hybrids and modes. The rest keep the search's energies, moved as those moved on average, though a hybrid can reorder them by a few tenths of an eV. A linear fit of ours, of the hybrids' energies to interatomic distances, then picked any further minima of charge +1 that a hybrid might put under the lowest, and up to three of those were converged too. One was passed over if it lay in another relaxed film, or if its own or a neighbour's undoing showed a gain in r²SCAN, or by that fit one of over half its depth in a hybrid. No value is the fit's. It also picked saddles to converge, where their assumed heights made a hybrid's way across seem too low or too high. A step's free energy is never taken as lower than that of either end. Where unconverged minima more than halved D in that way, the weightiest were converged too. A missed hop would make D too low, and a missed deeper site too high. A real film also has rarer and deeper sites than one cell, and other defects that trap, so fewer defects should move more slowly there. A formation energy has the Fermi level at the same method's conduction edge, with the atoms at rest, counts O from ½O₂ and H from ½H₂, and has Kumagai and Oba's correction for a charge's images, as the mean over the cell's converged structures at that charge. The level is the Fermi level at which the lowest forms that were found at the two charges tie, wherever they lie in the cell. It's counted from that edge, so one in the gap is negative. D at the edge is for the Fermi level at the conduction edge, if the proton freely becomes the cell's lowest hydride or, where that was searched, its lowest hydroxyl beside two trapped electrons, which are assumed not to move. It counts H's own three modes in each. A hydride can in fact hop, which may raise it by several decades where the (+1/−1) level is in the gap, while a lower form at −1 would lower it. In, Ga and Zn count as bonded to O within 2.65, 2.35 and 2.5 Å, and to H within 2.45, 2.2 and 2.25. A bond to O is broken or made if it passes that by 0.15 Å on both sides.", "film's_making": "The film is modelled by 8 cubic, periodic and stoichiometric cells of 180 atoms, with no surface and no hydrogen of their own. A learned potential cooled each from a melt, at 10 K/ps from 1,900 to 700 K, at no pressure. r²SCAN relaxed the cells to zero pressure, though a cube keeps a shear stress of about 1 GPa, and aged them: it put a vacancy (neutral, and +2) or a proton at each O, or a hydride beside each metal atom, relaxed, undid that and relaxed again, and kept any form that was over 0.04 eV lower with no O–O or metal–metal bond. A wider search can still find lower ones. A sputtered or ALD film isn't made so, and its structure may differ.", "known_errors": "In six cells of different compositions, r²SCAN's search went on with more starts at every O and about 70% more hops, but within its limits on which minima it pairs. That moved the barrier by at most 0.04 eV (3%), and D at 300 °C by at most 0.4 of a decade. An anneal by a learned potential, of 32 ps at up to 900 K, then led to a deeper site in two, by 0.12 and 0.18 eV (9 and 15% of the barrier, and about a decade in D), or in all six, by up to 0.5, if changes that span the cell count. In 14 cells the lowest site and the two weightiest saddles were converged again in a cell eight times as large, in r²SCAN at the lower cutoff and with no new search. The heights of 27 saddles moved by 0.12 eV (root mean square; 9% of the mean barrier), and by up to 0.3, while 1 didn't converge. None of those cells was of lowered density. Some of a site's depth in a hybrid may be a gain of the film's that r²SCAN lacks. The remaining tests were of single hops in such films. At the full cutoff and with opposite finite differences, 12 hops' r²SCAN prefactors moved by 0.08 of a decade (root mean square; 20%), but the harmonic approximation itself wasn't tested. At the same structures, 31 r²SCAN barriers differed in VASP by 0.05 eV (root mean square; 6%). Against the RPA at the same structures, 36 barriers of defects with H were on average 12% lower in r²SCAN, and 7 to 8% in HSE06 and DD-PBE0, while HISS's scattered by 12%. For 24 of bare vacancies, the root mean square difference was 5% in HSE06 and DD-PBE0, 10% in r²SCAN and 14% in HISS.", "lab_check": "For H⁺ in crystalline In₂O₃, HSE06's diffusivity at 450 °C was 6 times the measured one, within our bar of 30 times, but its activation energy was 44% (0.21 eV) too high, which misses our bar of 25%. In amorphous InGaZnO₄, HSE06's diffusivity (a geometric mean of eight cells) was off from four measured ones by a factor of 12 (from the logarithms' root mean square), within the bar of 30, being about 12 times too low at 100 °C and 19 times too high at 400. Its activation energy was 54% (0.44 eV) over the slope through those four, which misses the bar of 25%, and the other methods' were 46 to 68% over. The search was widened after the first comparison, in which HSE06 had a factor of 14 and 61%. The four are from one study, by way of a later paper's figure, of films rich in H whose ratio we took to be 1:1:1, and don't lie on one line: deuterium's slope up to 200 °C is 0.89 eV, and H's from 300 °C is 1.29. In crystalline ZnO, where we set no bar as measured slopes disagree, HSE06's diffusivity at 300 °C was about 85 times two measured ones, which traps may lower. Models of films' anneals and transistors' drift that were built on like calculations have missed their tests against measurements.", "cell": {"name": "cell 4", "atoms": "In12 Ga60 O108", "side_Å": 13.06, "film's_density_g/cm³": 5.5, "defects_per_cm³": "4e+20"}, "search": "480 relaxations and 410 tried hops (50 of them in the last stage) gave 440 minima and 299 saddles that were kept. Of those, 7 sites and 19 tops were converged at 540 eV and kept, which in r²SCAN at 300 °C have 92% of the defect's time and 82% of the resistance. The main ones are given.", "lowest_sites": [{"site": "O 130 (Ga2)", "hydrogen": [{"nearest_O_Å": 1.054, "next_O_Å": 1.42, "between_those_O_Å": 2.46, "nearest_O's_metals": "Ga at 1.84 Å (4 O), Ga at 1.86 Å (4 O)", "Bader_charge_e": 0.63}], "film's_change": {"furthest_move": "O by 0.82 Å", "move_over_0.5_Å": "1 O"}, "over_the_lowest_eV": {"r²SCAN": 0.0, "HSE06": 0.0, "DD-PBE0": 0.0, "HISS": 0.02, "HSE06, relaxed": 0.0}, "share_of_the_defect's_time_in_r²SCAN": {"100 °C": "89%", "400 °C": "45%"}}, {"site": "O 171 (Ga2)", "hydrogen": [{"nearest_O_Å": 1.035, "next_O_Å": 1.53, "between_those_O_Å": 2.55, "nearest_O's_metals": "Ga at 1.89 Å (4 O), Ga at 1.93 Å (5 O)", "Bader_charge_e": 0.64}], "film's_change": {"furthest_move": "O by 0.61 Å", "move_over_0.5_Å": "1 O", "bonds_broken": "2 Ga–O", "bonds_made": "1 Ga–O"}, "over_the_lowest_eV": {"r²SCAN": 0.11, "HSE06": 0.17, "DD-PBE0": 0.18, "HISS": 0.23, "HSE06, relaxed": 0.17}, "share_of_the_defect's_time_in_r²SCAN": {"100 °C": "3%", "400 °C": "7%"}}, {"site": "O 110 (Ga3)", "hydrogen": [{"nearest_O_Å": 0.977, "next_O_Å": 1.94, "between_those_O_Å": 2.77, "nearest_O's_metals": "Ga at 1.90 Å (4 O), Ga at 2.06 Å (5 O)", "Bader_charge_e": 0.63}], "film's_change": {"furthest_move": "Ga by 0.99 Å", "move_over_0.5_Å": "1 Ga and 3 O", "bonds_broken": "1 In–O and 3 Ga–O", "bonds_made": "2 Ga–O"}, "over_the_lowest_eV": {"r²SCAN": 0.18, "HSE06": 0.15, "DD-PBE0": 0.11, "HISS": 0.0, "HSE06, relaxed": 0.15}, "share_of_the_defect's_time_in_r²SCAN": {"100 °C": "0%", "400 °C": "0%"}}], "lowest_way_across_in_r²SCAN": {"steps": 29, "sites": "O 113 (InGa2), O 79 (Ga2), O 130 (Ga2), O 103 (InGa2), O 95 (In2Ga2), O 158 (InGa), O 121 (Ga3), O 106 (Ga4), O 86 (InGa2), O 99 (Ga3), O 132 (InGa2), O 97 (InGa3), O 147 (InGa2), O 135 (InGa2), O 113 (InGa2)"}, "limiting_steps": [{"step": "the proton moves to another O", "top": "a saddle", "sites": ["InGa3", "InGa2"], "H_moves_Å": 2.29, "film's_change": {"furthest_move": "O by 0.92 Å", "move_over_0.5_Å": "1 O", "bonds_made": "1 Ga–O"}, "hydrogen": [{"nearest_O_Å": 1.123, "next_O_Å": 1.43, "between_those_O_Å": 2.52, "nearest_O's_metals": "Ga at 1.94 Å (4 O), Ga at 2.01 Å (5 O), In at 2.28 Å (5 O)", "Bader_charge_e": 0.63}], "atoms_within_3.5_Å_of_the_moving_H_xyz": "H 0.00 0.00 0.00; O -0.96 0.15 0.57; O 1.39 -0.12 -0.30; Ga -0.65 -1.17 2.06; In 0.14 1.82 1.67; O 0.90 -0.01 2.42; Ga 1.47 -1.42 -1.62; O 0.20 -0.72 -2.75; Ga -2.85 0.42 0.28; O 0.75 -2.77 -0.59; O -0.63 3.04 -0.03; O -1.62 -2.49 1.00; In 2.81 1.32 -0.75; Ga -0.20 1.08 -3.11; Ga -1.10 -3.12 -0.63; O -2.91 1.24 -1.37; O 1.66 1.62 -2.58; O 1.81 2.86 0.81", "imaginary_wavenumber_cm⁻¹": 598, "over_the_lowest_site_eV": {"r²SCAN": 1.4, "HSE06": 1.57, "DD-PBE0": 1.64, "HISS": 1.78, "HSE06, relaxed": 1.57}, "prefactor_from_r²SCAN's_lowest_site_THz": {"100 °C": 280.0, "200 °C": 140.0, "300 °C": 96.0, "400 °C": 75.0}, "share_of_the_network's_resistance_in_r²SCAN": {"100 °C": "27%", "400 °C": "26%"}}, {"step": "the proton moves to another O", "top": "a saddle", "sites": ["In2Ga", "InGa2"], "H_moves_Å": 1.27, "film's_change": {"furthest_move": "In by 0.33 Å"}, "hydrogen": [{"nearest_O_Å": 1.245, "next_O_Å": 1.25, "between_those_O_Å": 2.48, "nearest_O's_metals": "Ga at 1.89 Å (4 O), Ga at 1.96 Å (5 O)", "Bader_charge_e": 0.62}], "atoms_within_3.5_Å_of_the_moving_H_xyz": "H 0.00 0.00 0.00; O -0.63 0.37 -1.01; O 0.50 -0.56 0.99; Ga -1.01 -1.61 1.28; Ga -2.31 1.15 -0.65; O -1.02 -2.56 -0.37; In 2.50 -0.51 -1.36; O -2.53 -0.54 1.30; Ga -0.46 0.36 -2.96; Ga -2.19 -1.71 -1.53; In 1.11 0.03 3.00; O -2.26 2.06 0.95; O 3.37 0.75 -0.05; O 1.49 0.20 -3.11; O -1.05 -1.48 -2.94; O 1.89 -2.39 -1.67", "imaginary_wavenumber_cm⁻¹": 1101, "over_the_lowest_site_eV": {"r²SCAN": 1.42, "HSE06": 1.5, "DD-PBE0": 1.54, "HISS": 1.66}, "prefactor_from_r²SCAN's_lowest_site_THz": {"100 °C": 1700.0, "200 °C": 730.0, "300 °C": 450.0, "400 °C": 330.0}, "share_of_the_network's_resistance_in_r²SCAN": {"100 °C": "22%", "400 °C": "7%"}, "notes": ["Converging it again in HSE06 moved an atom by 1.2 Å, to another structure, so that has no value."]}, {"step": "the proton moves to another O", "top": "a saddle", "sites": ["Ga3", "Ga4"], "H_moves_Å": 1.4, "film's_change": {"furthest_move": "O by 0.55 Å", "move_over_0.5_Å": "1 O", "bonds_made": "2 Ga–O"}, "hydrogen": [{"nearest_O_Å": 1.169, "next_O_Å": 1.28, "between_those_O_Å": 2.45, "nearest_O's_metals": "Ga at 1.86 Å (4 O), Ga at 2.12 Å (6 O), Ga at 2.14 Å (5 O)", "Bader_charge_e": 0.61}], "atoms_within_3.5_Å_of_the_moving_H_xyz": "H 0.00 0.00 0.00; O -0.59 1.00 -0.14; O 0.59 -1.12 0.22; Ga 1.11 -0.53 1.90; Ga -1.67 1.04 1.37; Ga 1.08 -1.40 -1.69; Ga -0.99 0.81 -2.22; O 0.95 0.72 -2.30; O -0.49 0.30 2.60; O -0.69 -1.13 -2.33; O 2.38 0.68 1.61; Ga 0.00 3.04 -0.34; O -2.90 -0.36 1.18; O 2.94 -0.80 -1.23; O -2.75 0.27 -1.87; O -0.15 3.08 1.57", "imaginary_wavenumber_cm⁻¹": 642, "over_the_lowest_site_eV": {"r²SCAN": 1.3, "HSE06": 1.33, "DD-PBE0": 1.36, "HISS": 1.44, "HSE06, relaxed": 1.32}, "prefactor_from_r²SCAN's_lowest_site_THz": {"100 °C": 57.0, "200 °C": 32.0, "300 °C": 22.0, "400 °C": 18.0}, "share_of_the_network's_resistance_in_r²SCAN": {"100 °C": "15%", "400 °C": "12%"}}, {"step": "the proton moves to another O, with its O–H bond whole at the top", "top": "a saddle", "sites": ["InGa2", "InGa2"], "H_moves_Å": 2.07, "film's_change": {"furthest_move": "O by 0.91 Å", "move_over_0.5_Å": "4 O and 1 Ga", "bonds_broken": "4 Ga–O", "bonds_made": "1 In–O and 3 Ga–O"}, "hydrogen": [{"nearest_O_Å": 0.982, "next_O_Å": 2.0, "between_those_O_Å": 2.78, "nearest_O's_metals": "Ga at 1.87 Å (4 O), Ga at 1.98 Å (4 O)", "Bader_charge_e": 0.64}], "atoms_within_3.5_Å_of_the_moving_H_xyz": "H 0.00 0.00 0.00; O -0.79 -0.57 -0.12; O 1.65 -0.11 1.12; Ga -2.28 0.05 0.83; In 1.58 -1.85 0.02; O 2.27 -0.36 -1.43; Ga -1.12 -2.04 -1.40; O -1.25 2.36 -1.12; O 0.59 -2.50 -1.69; O -0.08 2.80 1.38; Ga 3.10 0.70 -0.17; Ga 1.19 -0.34 2.93; O -0.28 0.00 -3.18; Ga 1.55 0.24 -2.97; Ga -0.73 1.77 -2.77; O -0.02 -1.66 2.94", "imaginary_wavenumber_cm⁻¹": 198, "over_the_lowest_site_eV": {"r²SCAN": 1.32, "HSE06": 1.3, "DD-PBE0": 1.29, "HISS": 1.29, "HSE06, relaxed": 1.3}, "prefactor_from_r²SCAN's_lowest_site_THz": {"100 °C": 23.0, "200 °C": 29.0, "300 °C": 34.0, "400 °C": 39.0}, "share_of_the_network's_resistance_in_r²SCAN": {"100 °C": "2%", "400 °C": "1%"}, "sets_the_barrier_in": ["r²SCAN"]}, {"step": "the proton moves to another O", "top": "a saddle", "sites": ["Ga3", "InGa2"], "H_moves_Å": 1.58, "film's_change": {"furthest_move": "Ga by 1.11 Å", "move_over_0.5_Å": "1 Ga", "bonds_broken": "1 In–O and 1 Ga–O", "bonds_made": "3 Ga–O"}, "hydrogen": [{"nearest_O_Å": 1.1, "next_O_Å": 1.34, "between_those_O_Å": 2.39, "nearest_O's_metals": "Ga at 1.96 Å (4 O), Ga at 1.99 Å (5 O), In at 2.20 Å (6 O)", "Bader_charge_e": 0.61}], "atoms_within_3.5_Å_of_the_moving_H_xyz": "H 0.00 0.00 0.00; O -0.66 -0.49 -0.74; O 1.15 0.26 0.65; Ga 1.07 -0.19 -1.69; Ga 0.31 0.02 2.25; Ga -1.52 -1.88 0.34; O 1.12 1.79 -1.38; O -0.95 -1.36 1.99; O -1.65 2.09 -0.17; Ga 1.95 2.00 0.43; In -2.52 0.55 -1.30; O 1.23 -2.13 -1.51; O -0.82 1.45 2.51; Ga -0.52 2.74 -1.62; O 2.93 -0.34 -1.58; Ga -2.37 1.84 1.53; O -3.02 -1.46 -0.53", "imaginary_wavenumber_cm⁻¹": 242, "over_the_lowest_site_eV": {"r²SCAN": 1.43, "HSE06": 1.47, "DD-PBE0": 1.48, "HISS": 1.54, "HSE06, relaxed": 1.45}, "prefactor_from_r²SCAN's_lowest_site_THz": {"100 °C": 130.0, "200 °C": 98.0, "300 °C": 83.0, "400 °C": 74.0}, "share_of_the_network's_resistance_in_r²SCAN": {"100 °C": "1%", "400 °C": "1%"}, "sets_the_barrier_in": ["HISS"]}, {"step": "the proton turns on its O", "top": "a saddle", "sites": ["Ga3"], "H_moves_Å": 2.14, "film's_change": {"furthest_move": "O by 0.40 Å"}, "hydrogen": [{"nearest_O_Å": 0.959, "next_O_Å": 2.0, "between_those_O_Å": 2.95, "nearest_O's_metals": "Ga at 1.98 Å (5 O), Ga at 2.05 Å (5 O)", "Bader_charge_e": 0.53}], "atoms_within_3.5_Å_of_the_moving_H_xyz": "H 0.00 0.00 0.00; O -0.91 -0.16 0.25; O 1.91 0.55 -0.25; Ga 1.19 1.03 1.42; Ga 1.40 -0.73 -1.58; O -0.11 0.08 -2.36; Ga -1.80 -0.27 -1.52; O 0.29 -0.03 2.56; Ga -1.18 -1.12 2.04; O 1.07 -2.30 -0.84; O 0.38 2.64 1.16; Ga -0.56 -2.92 -0.47; O -0.46 -2.71 1.38; O -2.07 -2.11 -1.30; O -3.08 0.86 -0.71", "imaginary_wavenumber_cm⁻¹": 383, "over_the_lowest_site_eV": {"r²SCAN": 1.43, "HSE06": 1.46, "DD-PBE0": 1.45, "HISS": 1.42, "HSE06, relaxed": 1.46}, "prefactor_from_r²SCAN's_lowest_site_THz": {"100 °C": 6.9, "200 °C": 9.6, "300 °C": 12.0}, "share_of_the_network's_resistance_in_r²SCAN": {"100 °C": "0%", "400 °C": "1%"}, "sets_the_barrier_in": ["DD-PBE0"]}, {"step": "the proton moves to another O", "top": "a saddle", "sites": ["InGa2", "InGa2"], "H_moves_Å": 1.9, "film's_change": {"furthest_move": "O by 0.84 Å", "move_over_0.5_Å": "2 O and 1 Ga", "bonds_made": "2 Ga–O"}, "hydrogen": [{"nearest_O_Å": 1.232, "next_O_Å": 1.27, "between_those_O_Å": 2.48, "nearest_O's_metals": "Ga at 1.97 Å (4 O), Ga at 2.15 Å (5 O), In at 2.28 Å (7 O)", "Bader_charge_e": 0.59}], "atoms_within_3.5_Å_of_the_moving_H_xyz": "H 0.00 0.00 0.00; O -0.83 -0.63 -0.66; O 0.61 0.84 0.74; Ga -1.82 -1.01 1.00; In -1.18 2.04 -0.02; O -0.24 -1.58 1.83; Ga 0.19 0.00 -2.43; O -2.00 0.75 1.47; Ga 0.92 -0.20 2.42; O -0.33 1.66 -1.98; Ga 2.62 -0.77 -0.14; O 1.76 -0.91 -1.92; Ga 1.95 2.42 0.29; O 2.97 1.06 -0.58; O 2.61 -0.71 1.79; O 2.04 -2.62 -0.02; Ga 0.92 -2.94 1.36; In -1.83 -2.25 -1.91", "imaginary_wavenumber_cm⁻¹": 1164, "over_the_lowest_site_eV": {"r²SCAN": 1.26, "HSE06": 1.41, "DD-PBE0": 1.47, "HISS": 1.63, "HSE06, relaxed": 1.41}, "prefactor_from_r²SCAN's_lowest_site_THz": {"100 °C": 15000.0, "200 °C": 5100.0, "300 °C": 2900.0, "400 °C": 2000.0}, "share_of_the_network's_resistance_in_r²SCAN": {"100 °C": "0%", "400 °C": "0%"}, "sets_the_barrier_in": ["HSE06", "HSE06, relaxed"]}], "long-range_barrier_eV": {"r²SCAN": 1.32, "HSE06": 1.41, "DD-PBE0": 1.45, "HISS": 1.54, "HSE06, relaxed": 1.41}, "its_range_across_methods": {"eV": 0.23, "percent_of_their_mean": 16}, "that_barrier_plus_the_lowest_site's_formation_energy_eV": {"r²SCAN": 0.6, "HSE06": 0.86, "DD-PBE0": 1.36, "HISS": 1.29, "HSE06, relaxed": 0.89}, "level_(+1/−1)_between_the_lowest_forms,_with_H⁻_alone_at_−1,_from_the_conduction_edge_eV": {"r²SCAN": 0.45, "HSE06": 0.27, "DD-PBE0": -0.22, "HISS": -0.09, "HSE06, relaxed": 0.23}, "that_level_with_the_lower_of_H⁻_and_a_hydroxyl_beside_two_trapped_electrons_eV": {"r²SCAN": 0.38, "HSE06": 0.19, "DD-PBE0": -0.29, "HISS": -0.13, "HSE06, relaxed": 0.15}, "methods_agree_on_that_one's_sign": false, "diffusivity": {"100 °C": {"log10_of_D_in_cm²/s": {"r²SCAN": -18.2, "HSE06": -18.7, "DD-PBE0": -19.2, "HISS": -20.3, "HSE06, relaxed": -18.6}, "range_in_decades": 2.1, "log10_of_D_at_the_edge": {"r²SCAN": -18.2, "HSE06": -18.7, "DD-PBE0": -26.7, "HSE06, relaxed": -18.6}, "proton's_over_deuteron's_in_r²SCAN": 2.1}, "200 °C": {"log10_of_D_in_cm²/s": {"r²SCAN": -14.6, "DD-PBE0": -15.4, "HISS": -16.2, "HSE06, relaxed": -14.9}, "range_in_decades": 1.6, "log10_of_D_at_the_edge": {"r²SCAN": -14.6, "DD-PBE0": -21.3, "HSE06, relaxed": -14.9}, "proton's_over_deuteron's_in_r²SCAN": 1.7}, "300 °C": {"log10_of_D_in_cm²/s": {"r²SCAN": -12.3, "HSE06": -12.6, "HISS": -13.6, "HSE06, relaxed": -12.4}, "range_in_decades": 1.2, "log10_of_D_at_the_edge": {"r²SCAN": -12.3, "HSE06": -12.6, "HSE06, relaxed": -12.4}, "proton's_over_deuteron's_in_r²SCAN": 1.6}, "400 °C": {"log10_of_D_in_cm²/s": {"r²SCAN": -10.7, "HSE06": -11.0, "DD-PBE0": -11.1, "HISS": -11.7, "HSE06, relaxed": -10.8}, "range_in_decades": 1.0, "log10_of_D_at_the_edge": {"r²SCAN": -10.7, "HSE06": -11.0, "DD-PBE0": -15.3, "HSE06, relaxed": -10.8}, "proton's_over_deuteron's_in_r²SCAN": 1.5}}, "Arrhenius_fit_of_D": {"activation_energy_eV": {"r²SCAN": 1.23, "HSE06": 1.29, "DD-PBE0": 1.34, "HISS": 1.43, "HSE06, relaxed": 1.29}, "log10_of_D0_in_cm²/s": {"r²SCAN": -1.5, "HSE06": -1.3, "DD-PBE0": -1.1, "HISS": -1.0, "HSE06, relaxed": -1.1}}, "notes": ["The defect was undone at 87 minima of charge +1, and the film gained under 0.05 eV at each.", "At 2 of these sites and saddles the modes failed, or didn't suit a minimum or a saddle, so the others' stand in.", "At 2 of the converged sites and tops the run in relaxed HSE06 failed or moved away, so the HSE06 single point stands in, plus the others' mean change on relaxing."], "run_times": ["rough r²SCAN relaxations of a search, in our DFT code, 73 runs (180 atoms): 7 to 18 s each on one H200.", "rough r²SCAN searches for saddles, from guesses or nudged elastic bands, with their descents, in our DFT code, 120 runs (181 atoms): 20 to 119 s each on one H200.", "rough r²SCAN nudged elastic bands with twice the images, and their saddles and descents, in our DFT code, 3 runs (181 atoms): 30 to 54 s each on one H200.", "rough r²SCAN searches for saddles, from guesses or nudged elastic bands, with their descents, in our DFT code, 50 runs (181 atoms): 48 to 1,778 s each on 8 vCPUs (AMD EPYC, Intel Xeon).", "rough r²SCAN relaxations of a search, in our DFT code, 20 runs (180 atoms): 35 to 315 s each on 8 vCPUs (AMD EPYC, Intel Xeon).", "rough r²SCAN nudged elastic bands with twice the images, and their saddles and descents, in our DFT code (181 atoms): 1,052 s on 8 vCPUs (Intel Xeon).", "r²SCAN relaxation and single point, in our DFT code, 7 runs (181 atoms): 11 to 18 s each on one H200.", "single points in HSE06, DD-PBE0, HISS, with the search for lower states, in our DFT code, 19 runs (181 atoms): 37 to 65 s each on one H200.", "HSE06 relaxation and single point, in our DFT code, 7 runs (181 atoms): 19 to 22 s each on one H200.", "the whole cell's rough r²SCAN force constants, by finite differences, in our DFT code, 19 runs (181 atoms): 127 to 174 s each on one H200.", "r²SCAN saddle search and single point, in our DFT code, 12 runs (181 atoms): 12 to 19 s each on one H200.", "HSE06 saddle search and single point, in our DFT code, 11 runs (181 atoms): 23 to 81 s each on one H200.", "the molecule H₂ in each method, in our DFT code (2 atoms): 52 s on one H200.", "r²SCAN saddle search and single point, in our DFT code, 7 runs (181 atoms): 203 to 334 s each on 8 vCPUs (AMD EPYC).", "single points in HSE06, DD-PBE0, HISS, with the search for lower states, in our DFT code, 7 runs (181 atoms): 40 to 60 s each on one H100.", "HSE06 saddle search and single point, in our DFT code, 7 runs (181 atoms): 25 to 45 s each on one H100.", "the whole cell's rough r²SCAN force constants, by finite differences, in our DFT code, 7 runs (181 atoms): 145 to 183 s each on one H100."]}